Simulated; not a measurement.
{"formula": "SrOsF6", "space_group": "P-1", "property": "band gap", "method": {"name": "HSE06, without phonons or spin–orbit coupling", "program": "dft", "known_error": "In our one test on a magnet of a 4d or 5d metal HSE06's gap was about 2 eV wider than the measured one, and in 44 magnetic insulators of 3d metals it missed by 0.7 eV on average."}, "notes": ["Whether the gap is direct is judged in the zone of the magnetic cell, which is twice as large as the crystal's primitive cell and folds its bands.", "Spin–orbit coupling, which is left out, may change this gap.", "The remaining notes are on the crystal's structure and ground state.", "The magnetic orders were compared without spin–orbit coupling, which is strong on Os, and can change which is lowest.", "r²SCAN can choose the wrong magnetic order, or give one to a crystal that really has none."], "caution": "The crystal's structure or ground state is in some doubt; see the notes after the results.", "values": {"band_gap_eV": 2.42, "gap_type": "indirect, but nearly direct", "least_direct_gap_eV": 2.43, "band_gap_with_spin_orbit_eV": null}, "structure": {"cell": {"a": 4.629, "b": 4.658, "c": 4.949, "alpha": 96.63, "beta": 97.39, "gamma": 98.04}, "sites": [["Sr", "1a", 0, 0, 0], ["Os", "1h", 0.5, 0.5, 0.5], ["F", "2i", 0.1579, 0.2622, 0.5744], ["F", "2i", 0.2529, 0.5534, 0.16], ["F", "2i", 0.4449, 0.8445, 0.7488]], "relaxed_in": "r²SCAN", "starting_structure": "a calculated one, made by putting other elements into a structure from the Materials Project or the Crystallography Open Database and relaxing it with the learned potential PET-OMat"}, "ground_state": {"method": "r²SCAN", "program": "dft", "energy_above_hull_meV_per_atom": 0, "band_gap_eV": 0.85, "band_gap_with_spin_orbit_eV": 0.88, "magnetic_order": "antiferromagnetic", "kind_of_order_is_decided_in_this_method": false}, "notes_on_the_results": {"notes": ["HSE06 with spin–orbit coupling isn't set up here for magnets. The change that the coupling makes in r²SCAN would leave a gap of 2.45 eV, but what it does to this partly filled shell there needn't hold in HSE06.", "The remaining notes are on the crystal's structure and ground state.", "The crystal's relaxation began in space group R-3 with 8 atoms in the primitive cell, and didn't keep that symmetry.", "The magnetic order is undecided, since the lowest states are too close to rank with confidence.", "The gap depends on the order: in r²SCAN and on the same k-points, another state, with a net moment of 2.0 μB per formula unit, has a gap that is 0.17 eV narrower.", "By the formula's charges, its Os has four 5d electrons, and in an octahedron spin–orbit coupling usually leaves such an ion with no moment (J = 0). So the real crystal may well have no moments on Os, and no order of them. In our tests K₂OsBr₆ and Ba₂YIrO₆ kept their moments even with the coupling, though both are really non-magnetic (Warzanowski et al., doi:10.1103/PhysRevB.108.125120, 2023; and Hammerath et al., arXiv:1707.06027, 2017)."]}, "run_times": {"this_property": ["HSE06 single point with band energies (16 atoms, 36 k-points, bands at 8 k-points, spin-polarised): 43 s on 16 vCPUs (Intel Xeon)."]}}